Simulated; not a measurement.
{"formula": "Dy2O3", "space_group": "Ia-3", "property": "surface energy and band edges", "of": {"face": "(1 1 1)", "termination": "3 O, with 3 O at 0.25 Å and 3 O at 0.38 Å beneath it as cut"}, "method": {"name": "r²SCAN on a slab, with HSE06 for the band edges that are marked so", "program": "our DFT code", "known_error": "In our tests on ten faces, ionisation energies were on average 0.4 eV off in HSE06 and 0.8 in r²SCAN, and up to 1.1 and 1.7 too low (MgO), and seven faces' affinities 0.3 and 0.4 eV off on average, and up to 0.9 and 1.2; the surface energy is untested."}, "notes": ["The band edges are the crystal's own, and leave out the face's states in the gap.", "The cut breaks 12.3 Dy–O (2.25 to 2.33 Å) bonds per nm², for the two new faces together.", "The band edges leave out the 4f levels of Dy, which may really lie in the gap and set the ionisation energy or the affinity.", "The slab is bare and stoichiometric. A learned potential (PET-OMat) chose its cut and starting positions, from which r²SCAN relaxed it, with its middle held. A reconstruction may have been missed.", "The remaining notes are on the crystal's structure and ground state.", "Dy is calculated as trivalent, with its 4f electrons held in the core, so their moment and levels are left out. Its PAW file is pslibrary's, regenerated with an added f projector that was set by agreement with VASP.", "The gap in r²SCAN is usually too narrow, but the 4f levels that are left out, above all Pr's and Tb's, can really lie inside a wide gap, and make the real one narrower still."], "caution": "The crystal's structure or ground state is in some doubt; see the notes after the results.", "structure": {"cell": {"a": 10.598}, "sites": [["Dy", "8a", 0, 0, 0], ["Dy", "24d", 0.2825, 0, 0.25], ["O", "48e", 0.0986, 0.141, 0.6295]], "relaxed_in": "r²SCAN", "starting_structure": "a calculated one from the Materials Project", "slab": {"atoms": 240, "thickness_A": 18.4, "surface_cell": {"a": 14.99, "b": 14.99, "gamma": 60.0}}}, "values": {"surface_energy_J_per_m2": 1.11, "ionisation_energy_eV": 6.23, "electron_affinity_eV": 1.74, "ionisation_energy_hse06_eV": 6.91, "electron_affinity_hse06_eV": 1.42, "gap_at_face_eV": 3.53, "filled_surface_states_above_valence_top_eV": 0.55, "empty_surface_states_below_conduction_bottom_eV": 0.42, "tensile_surface_stress_averaged_over_directions_N_per_m": 0.7, "outer_atoms_move_out_from_slab_middle_A": {"O": -0.08}}, "ground_state": {"method": "r²SCAN", "program": "our DFT code", "energy_above_hull_meV_per_atom": 0, "magnetic_order_without_4f_moments": "none"}, "notes_on_the_results": {"notes": ["The remaining notes are on the crystal's structure and ground state.", "Only estimates put some other structures of this formula higher, so one may still be lower. They rest partly on a stored DFT result in VASP's r²SCAN+rVV10, shifted by a fit to the scale of our DFT code's r²SCAN, and partly on a structure that a learned potential relaxed, and DFT didn't."]}, "run_times": {"this_property": ["The learned potential PET-OMat, first guess at the structure, which DFT may not use (40 atoms): 16 s on 4 vCPUs (AMD EPYC).", "The learned potential PET-OMat, screening and relaxations of candidate slabs, 5 runs: from 9 s (at most 128 atoms) to 4.4 min (at most 200 atoms, 5 faces) on 16 vCPUs, summing to 10 min.", "Our DFT code, r²SCAN relaxation in a fixed cell, 6 runs (cell with vacuum): from 36 s (80 atoms, 4 k-points, 5 steps) to 8.1 min (320 atoms, 2 k-points, 4 steps) on 16 vCPUs, summing to 18 min.", "Our DFT code, r²SCAN single point, 11 runs: from 15 s (40 atoms, 22 k-points) to 4.6 min (320 atoms, 2 k-points, cell with vacuum) on 16 vCPUs (AMD EPYC), summing to 16 min.", "Our DFT code, r²SCAN single point, 2 runs (40 atoms): 22 s (32 k-points) and 48 s (36 k-points) on 4 vCPUs.", "Our DFT code, r²SCAN single point with band energies, 3 runs (cell with vacuum): from 2.5 min (120 atoms, 9 k-points, bands at 14 k-points) to 11 min (320 atoms, 2 k-points, bands at 9 k-points) on 16 vCPUs (AMD EPYC), summing to 17 min.", "Our DFT code, r²SCAN single point with band energies, 2 runs (40 atoms, bands at 1 k-point): 14 s (2×2×2 k-mesh) and 17 s (3×3×3 k-mesh) on 4 vCPUs (AMD EPYC).", "Our DFT code, HSE06 single point with band energies (40 atoms, 2×2×2 k-mesh, bands at 1 k-point): 1.9 min on 16 vCPUs (AMD EPYC).", "Our DFT code, HSE06 single point, 2 runs (cell with vacuum): 30 min (160 atoms, 1 k-point) and 33 min (80 atoms, 4 k-points) on 32 vCPUs.", "Our DFT code, HSE06 single point, out of memory (200 atoms, 2 k-points, cell with vacuum): 84 s on 16 vCPUs (Intel Xeon).", "Together these used 51 vCPU-hours.", "These runs were for 3 cuts of its faces together."]}}